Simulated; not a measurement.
{"series": "W adatoms on Cu(100), with a quarter monolayer of an adsorbate", "what_changes": "the adsorbate", "about": "These values are gathered from the members' own records, and the series may have further members that aren't given here. A pair of members is compared in the methods that have both. The methods disagree on it if two put it in opposite orders, each by more than any stated margin, and it's otherwise too close to tell if one is within that margin. Signs are counted likewise. A percentage is null where the mean size is within the margin. Agreement between methods doesn't show that they're right.", "quantities": [{"quantity": "barrier for hopping, in the easiest direction, in eV", "methods_and_checks": [{"for": ["none"], "about": "Plane-wave PAW in the DFT code. Sites and paths were searched on a learned potential that was corrected to each member's first method, and were converged in every semilocal one, while any hybrid's values are single points. A barrier for hopping is the highest saddle on the lowest route that was found from the adatom's lowest site to a copy of it, less that site's energy. On flat faces, mostly of metals, r²SCAN+rVV10's barriers have a median error of 26% against 87 measurements, which misses our mark of 20%."}, {"for": ["C", "N"], "about": "Plane-wave PAW in the DFT code. Sites and paths were searched on a learned potential that was corrected to each member's first method, and were converged in every semilocal one, while any hybrid's values are single points. A barrier for hopping is the highest saddle on the lowest route that was found from the adatom's lowest site to a copy of it, less that site's energy. On flat faces, mostly of metals, r²SCAN+rVV10's barriers have a median error of 26% against 87 measurements, which misses our mark of 20%. No strained, capped, alloyed or partly covered metal was among them."}], "members": [{"member": "none", "note": "Its own record lists a doubt.", "r²SCAN+rVV10": 0.665, "PBEsol": 0.848, "RPBE": 0.662}, {"member": "C", "note": "Its own record lists a doubt, and the adatom is only metastable on the surface. A rearranged structure has an adsorption energy of -5.95 eV in r²SCAN+rVV10.", "r²SCAN+rVV10": 0.533, "PBEsol": 0.586, "RPBE": 0.655}, {"member": "N", "note": "Its own record lists a doubt, and the adatom is only metastable on the surface. A rearranged structure has an adsorption energy of -6.82 eV in r²SCAN+rVV10.", "r²SCAN+rVV10": 1.64, "PBEsol": 1.644, "RPBE": 1.877}], "agreement": {"margin": 0.02, "all methods": {"on_each_member's_sign": {"agree": 3, "disagree": 0}, "on_each_pair's_order": {"agree": 2, "disagree": 0, "too_close_to_tell": 1}}, "PBEsol against r²SCAN+rVV10": {"on_each_member's_sign": {"agree": 3, "disagree": 0}, "on_each_pair's_order": {"agree": 3, "disagree": 0}, "mean_difference": 0.08, "mean_absolute_difference_as_percent_of_the_mean_size": 8.5, "mean_absolute_difference_in_changes_between_members_as_percent_of_their_mean_size": 16.2}, "RPBE against r²SCAN+rVV10": {"on_each_member's_sign": {"agree": 3, "disagree": 0}, "on_each_pair's_order": {"agree": 2, "disagree": 0, "too_close_to_tell": 1}, "mean_difference": 0.119, "mean_absolute_difference_as_percent_of_the_mean_size": 12.8, "mean_absolute_difference_in_changes_between_members_as_percent_of_their_mean_size": 21.7}}}, {"quantity": "adsorption energy, in eV", "methods_and_checks": ["Plane-wave PAW in the DFT code. Sites and paths were searched on a learned potential that was corrected to each member's first method, and were converged in every semilocal one, while any hybrid's values are single points. An adsorption energy is from the clean slab and the free atom, and is negative where the atom binds. Against 26 measured adsorption energies of metal atoms, nearly all on metals, r²SCAN+rVV10's median error is 26% (0.53 eV; always guessing the measured median gives 15%), and it binds too strongly in 21. That misses our mark of 10%."], "members": [{"member": "none", "note": "Its own record lists a doubt.", "r²SCAN+rVV10": -3.526, "PBEsol": -4.151, "RPBE": -2.975}, {"member": "C", "note": "Its own record lists a doubt, and the adatom is only metastable on the surface. A rearranged structure has an adsorption energy of -5.95 eV in r²SCAN+rVV10.", "r²SCAN+rVV10": -4.903, "PBEsol": -5.617, "RPBE": -4.605}, {"member": "N", "note": "Its own record lists a doubt, and the adatom is only metastable on the surface. A rearranged structure has an adsorption energy of -6.82 eV in r²SCAN+rVV10.", "r²SCAN+rVV10": -6.617, "PBEsol": -7.288, "RPBE": -6.579}, {"member": "O", "note": "Its own record lists a doubt, and the adatom is only metastable on the surface. A rearranged structure has an adsorption energy of -9.42 eV in r²SCAN+rVV10.", "r²SCAN+rVV10": -2.819, "PBEsol": -3.281, "RPBE": -2.353}, {"member": "S", "note": "Its own record lists a doubt, and the adatom is only metastable on the surface. A rearranged structure has an adsorption energy of -5.18 eV in r²SCAN+rVV10.", "r²SCAN+rVV10": -4.732, "PBEsol": -5.521, "RPBE": -4.559}, {"member": "Cl", "note": "Its own record lists a doubt, and the adatom is only metastable on the surface.", "r²SCAN+rVV10": -5.014, "PBEsol": -5.892, "RPBE": -5.022}, {"member": "I", "note": "Its own record lists a doubt.", "r²SCAN+rVV10": -4.106, "PBEsol": -4.943, "RPBE": -3.73}], "agreement": {"margin": 0.02, "all methods": {"on_each_member's_sign": {"agree": 7, "disagree": 0}, "on_each_pair's_order": {"agree": 21, "disagree": 0}}, "PBEsol against r²SCAN+rVV10": {"on_each_member's_sign": {"agree": 7, "disagree": 0}, "on_each_pair's_order": {"agree": 21, "disagree": 0}, "mean_difference": -0.711, "mean_absolute_difference_as_percent_of_the_mean_size": 15.7, "mean_absolute_difference_in_changes_between_members_as_percent_of_their_mean_size": 11.8}, "RPBE against r²SCAN+rVV10": {"on_each_member's_sign": {"agree": 7, "disagree": 0}, "on_each_pair's_order": {"agree": 21, "disagree": 0}, "mean_difference": 0.271, "mean_absolute_difference_as_percent_of_the_mean_size": 6.0, "mean_absolute_difference_in_changes_between_members_as_percent_of_their_mean_size": 18.0}}}]}